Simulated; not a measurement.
{"formula": "C20H18O8", "space_group": "P-1", "property": "spin–orbit splittings at the band edges", "method": {"name": "r²SCAN with spin–orbit coupling", "program": "dft", "known_error": "In our tests on 11 semiconductors with no atom heavier than tellurium, r²SCAN's split-off energies were typically 5% under the measured ones (in Carrier and Wei, arXiv:cond-mat/0403409), while its gaps are usually too narrow, and its spin splittings have had only one test against measurement (Sakano et al., arXiv:1205.3005)."}, "notes": ["The bands, and so the gap, were made self-consistent with spin–orbit coupling, with no atom moved.", "The crystal has an inversion, which with time reversal keeps every level twofold, so no band's spins are split.", "Coordinates of k are in the reciprocal axes of the conventional cell."], "caution": "The crystal's structure or ground state is in some doubt; see the notes after the results.", "values": {"r²SCAN_gap_without_the_coupling_eV": 0.81, "r²SCAN_gap_with_the_coupling_eV": 0.81, "valence_top_at": "zone-boundary point k = (0.5, 0.5, 0)", "conduction_bottom_at": "zone-boundary point k = (0, 0, 0.5)", "valence_spin_splitting_meV": 0, "valence_spin_splitting_coefficient_α_eV_Å": 0, "conduction_spin_splitting_meV": 0, "conduction_spin_splitting_coefficient_α_eV_Å": 0}, "structure": {"cell": {"a": 6.622, "b": 7.678, "c": 9.201, "alpha": 66.39, "beta": 69.65, "gamma": 81.24}, "sites": [["C", "2i", 0.0023, 0.3131, 0.1763], ["C", "2i", 0.0136, 0.8544, 0.4422], ["C", "2i", 0.0312, 0.5367, 0.7572], ["C", "2i", 0.1806, 0.0533, 0.5175], ["C", "2i", 0.1881, 0.7386, 0.8498], ["C", "2i", 0.1969, 0.9069, 0.4588], ["C", "2i", 0.225, 0.4521, 0.7194], ["C", "2i", 0.3087, 0.9145, 0.962], ["C", "2i", 0.3839, 0.6526, 0.809], ["C", "2i", 0.4115, 0.5114, 0.7381], ["H", "2i", 0.0286, 0.7413, 0.3967], ["H", "2i", 0.1101, 0.5024, 0.2565], ["H", "2i", 0.2512, 0.339, 0.6722], ["H", "2i", 0.2372, 0.018, 0.0191], ["H", "2i", 0.3232, 0.0923, 0.5292], ["H", "2i", 0.3609, 0.7865, 0.0499], ["H", "2i", 0.3855, 0.7188, 0.379], ["H", "2i", 0.4452, 0.9736, 0.8499], ["H", "2i", 0.4757, 0.3125, 0.1735], ["O", "2i", 0.1409, 0.8676, 0.9185], ["O", "2i", 0.1795, 0.2381, 0.1371], ["O", "2i", 0.3874, 0.8195, 0.4237], ["O", "2i", 0.4065, 0.5636, 0.3055]], "relaxed_in": "r²SCAN+rVV10", "starting_structure": "a measured one from the Crystallography Open Database"}, "ground_state": {"method": "r²SCAN+rVV10", "program": "dft", "energy_above_hull_meV_per_atom": 277, "magnetic_order": "none"}, "notes_on_the_results": {"notes": ["Without the coupling, neither edge is a threefold level that lies clear of the other bands, so no split-off energy is given.", "The remaining notes are on the crystal's structure and ground state.", "Its volume ends 9% smaller than in the measured structure from which it began. The calculation leaves out thermal and zero-point expansion.", "In our tests on crystals of molecules, so narrow a gap in r²SCAN+rVV10 was typically 25 to 40% narrower than HSE06's, which may itself be too narrow."]}, "run_times": {"this_property": ["r²SCAN single point, 2 runs (46 atoms): 8 s (36 k-points) and 14 s (112 k-points) on 16 vCPUs (AMD EPYC).", "r²SCAN single point with band energies, 2 runs (46 atoms, 60 k-points): 16 s (bands at 45 k-points) and 23 s (bands at 197 k-points) on 16 vCPUs.", "r²SCAN+SOC single point with band energies (46 atoms, 45 k-points, with a search for the band edges over many further k-points): 22 s on 16 vCPUs (Intel Xeon).", "Together these used 22 vCPU-minutes."]}}